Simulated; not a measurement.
{"formula": "YP5", "space_group": "P2_1/m", "property": "Seebeck coefficient against doping and temperature", "of": {"carriers": "electrons"}, "method": {"name": "Boltzmann equation at a constant relaxation time, on r²SCAN's bands with spin–orbit coupling", "program": "The DFT code and BoltzTraP2 26.3.1", "known_error": "In our tests on 18 doped crystals with gaps under 1 eV in r²SCAN, it missed 76 measured coefficients by 24 μV/K in the median, and nine in ten by under 100. Our checks add no k-points between the lines that a note describes, so a value can occasionally be off by several times what they show, above all where many bands cross near an edge, as in a supercell."}, "notes": ["The undoped values hang on the gap, and the coefficient above all on the assumption that electrons and holes have the same relaxation time. At 300 K they hold only for a perfect crystal, since a real one's defects can outnumber so few carriers.", "Each mass is that of one parabolic band with as many electrons and the same conductivity or Seebeck coefficient. Those are of the electrons alone, and count the undoped crystal's own among them.", "The values without an axis are for grains of all orientations side by side. In so low a symmetry the axes are the conductivity's principal ones, which are found anew at each doping and temperature.", "While one sign of carrier conducts, the coefficient depends on how the relaxation time changes with energy, and not on its length. The second set of values has scattering in proportion to the density of states, which in doped crystals missed measurements by more, nearly always falling short, and sometimes had the wrong sign.", "Doping only moves the Fermi level in the static crystal's bands, which is crude at 10²¹ per cm³. Phonon drag and polarons are left out, and whether the crystal can be so doped or so heated isn't calculated."], "caution": "Some of these results are doubtful; see the notes after them.", "structure": {"cell": {"a": 4.97, "b": 9.419, "c": 5.367, "beta": 102.24}, "sites": [["Y", "2e", 0.003, 0.25, 0.3475], ["P", "2e", 0.2809, 0.25, 0.8936], ["P", "4f", 0.2881, 0.5287, 0.4035], ["P", "4f", 0.3847, 0.5919, 0.0456]], "relaxed_in": "r²SCAN", "starting_structure": "a calculated one from the Materials Project"}, "values": {"net_doping_per_cm3": [1e+18, 1e+19, 1e+20, 1e+21], "seebeck_coefficient_microvolt_per_K": {"300 K": [-430, -236, -74, null], "600 K": [-208, -298, -136, null], "900 K": [-132, -206, -181, -65]}, "seebeck_coefficient_with_scattering_by_density_of_states_microvolt_per_K": {"300 K": [-404, -210, -52, null], "600 K": [-276, -269, -97, null], "900 K": [-213, -228, -129, -5]}, "seebeck_coefficient_by_axis_microvolt_per_K": {"best conducting": {"300 K": [-428, -234, -75, null], "600 K": [-218, -301, -137, null], "900 K": [-133, -213, -183, -72]}, "second": {"300 K": [-426, -231, -69, null], "600 K": [-289, -294, -126, null], "900 K": [-217, -240, -165, -82]}, "third": {"300 K": [null, null, null, null], "600 K": [null, null, -150, null], "900 K": [null, -143, -201, -27]}}, "conductivity_over_relaxation_time_1e18_per_ohm_m_s": {"300 K": [0.057, 0.57, 5.7, null], "600 K": [0.18, 0.59, 5.6, null], "900 K": [0.87, 1.1, 5.5, 43]}, "conductivity_over_relaxation_time_by_axis_1e18_per_ohm_m_s": {"best conducting": {"300 K": [0.083, 0.82, 8.0, null], "600 K": [0.25, 0.84, 7.9, null], "900 K": [1.2, 1.5, 7.8, 64]}, "second": {"300 K": [0.063, 0.63, 5.8, null], "600 K": [0.17, 0.61, 5.5, null], "900 K": [0.76, 1.0, 5.2, 37]}, "third": {"300 K": [null, null, null, null], "600 K": [0.12, null, 3.3, null], "900 K": [0.63, 0.72, 3.4, 28]}}, "undoped_seebeck_coefficient_microvolt_per_K": {"300 K": null, "600 K": -124, "900 K": -121}, "undoped_seebeck_coefficient_with_scattering_by_density_of_states_microvolt_per_K": {"300 K": null, "600 K": -230, "900 K": -209}, "undoped_seebeck_coefficient_by_axis_microvolt_per_K": {"best conducting": {"300 K": null, "600 K": -124, "900 K": -121}, "second": {"300 K": -375, "600 K": -254, "900 K": -213}, "third": {"300 K": null, "600 K": null, "900 K": null}}, "undoped_conductivity_over_relaxation_time_1e18_per_ohm_m_s": {"300 K": 0.0023, "600 K": 0.16, "900 K": 0.85}, "undoped_conductivity_over_relaxation_time_by_axis_1e18_per_ohm_m_s": {"best conducting": {"300 K": 0.0032, "600 K": 0.22, "900 K": 1.2}, "second": {"300 K": 0.0022, "600 K": 0.14, "900 K": 0.74}, "third": {"300 K": null, "600 K": 0.11, "900 K": 0.63}}, "undoped_carriers_of_each_sign_per_cm3": {"300 K": 2.5e+16, "600 K": 1.8e+18, "900 K": 1.1e+19}, "fermi_level_above_the_conduction_band_bottom_eV": {"300 K": [-0.07, 0.0, 0.12, null], "600 K": [-0.14, -0.06, 0.11, null], "900 K": [-0.13, -0.1, 0.08, 0.49]}, "conductivity_mass_in_electron_masses": {"300 K": [0.49, 0.49, 0.5, null], "600 K": [0.5, 0.5, 0.51, null], "900 K": [0.51, 0.51, 0.52, 0.65]}, "seebeck_mass_in_electron_masses": {"300 K": [0.62, 0.6, 0.55, null], "600 K": [0.58, 0.58, 0.57, null], "900 K": [0.59, 0.59, 0.6, 0.74]}, "highest_power_factor_over_relaxation_time_1e10_W_per_m_K2_s": {"300 K": 3.8, "600 K": 11, "900 K": 21}, "doping_at_that_power_factor_per_cm3": {"300 K": 3e+19, "600 K": 5e+20, "900 K": 4e+20}, "seebeck_coefficient_at_that_power_factor_microvolt_per_K": {"300 K": -146, "600 K": -67, "900 K": -99}, "with_a_coefficient_of_at_least_100_microvolt_per_K": {"highest_power_factor_over_relaxation_time_1e10_W_per_m_K2_s": {"600 K": 10, "900 K": 21}, "doping_at_that_power_factor_per_cm3": {"600 K": 1e+20, "900 K": 4e+20}, "seebeck_coefficient_at_that_power_factor_microvolt_per_K": {"600 K": -126, "900 K": -101}}, "gap_of_these_bands_eV": 0.33}, "ground_state": {"method": "r²SCAN", "program": "dft", "energy_above_hull_meV_per_atom": 0, "magnetic_order": "none"}, "notes_on_the_results": {"notes": ["The undoped crystal's own electrons and holes change the coefficient by 10 μV/K or more up to 10¹⁹ per cm³ at 600 K and up to 10¹⁹ at 900 K, and the second set's often at heavier doping and lower temperature too. Those values hang on the gap, and on giving electrons and holes the same relaxation time. r²SCAN usually makes a gap too narrow. HSE06 gives these bands a gap of 0.70 eV.", "The bands have a gap of 0.33 eV, against a gap of 0.33 eV without spin–orbit coupling.", "Within 0.3 eV of their bottom, the conduction bands have minima at the zone-boundary point k = (0, 0, 0.5) (one valley) and at Γ (one valley, 0.28 eV higher). Here k is in the reciprocal axes of the conventional cell. Valleys with a barrier of under 15 meV between them count as one. Where two bands cross, the interpolation can make the crossing look like a valley.", "The sums count the calculated bands' states within 1.2 eV of the band edges, with BoltzTraP2's limit on the Fermi function's argument (fd._FD_XMAX) set to 60. For the second set, our script finds the mean squared velocity at each energy in bins of 0.005 meV, on up to eight randomly shifted k-meshes.", "BoltzTraP2 interpolated the bands from 804 k-points that symmetry leaves distinct, and misses further points near the edges by about 1 meV. The crystal's lattice planes lie up to 9.4 Å apart, so each k-point near a band edge was put on a line of 12 across the zone, at right angles to those planes. As a check, the sums were repeated with lines of half as many, and with a Fourier series that is smoother from one line to the next, each time with other random shifts. That changes the given tables of Seebeck coefficients and conductivities by 5% or less, with a coefficient's size taken as at least 86 μV/K and at most 500. Any that it changes by over 5%, or doesn't give, is null, as is an axis's coefficient wherever its conductivity is. So is any mass or power factor that rests on one, or itself changes by over 10%, or whose best doping isn't settled.", "A Seebeck coefficient is also null where the Fermi level would lie over 0.5 eV beyond the gap, which wasn't calculated.", "The highest power factor is sought among the dopings of 10¹⁷ to 10²¹ per cm³ that give the coefficient the carriers' own sign, and leave the Fermi level within 0.5 eV of the gap. At 600 and 900 K its coefficient is under 100 μV/K in size, so the carriers' own conduction of heat would leave a poor thermoelectric.", "The remaining notes are on the crystal's structure and ground state.", "In r²SCAN, a gap as narrow as this crystal's is often half the real one, or less."]}, "run_times": {"this_property": ["r²SCAN+SOC single point with band energies, 6 runs (12 atoms, 90 k-points): from 20 s (bands at 58 k-points) to 2.2 min (bands at 173 k-points) on 16 vCPUs, summing to 5.4 min.", "BoltzTraP2, band interpolation and Boltzmann transport, 3 runs (12 atoms, 7 bands): from 13 s to 13 s (both of those: 804 irreducible k-points) on 4 vCPUs (AMD EPYC), summing to 39 s.", "BoltzTraP2, band interpolation and search for valleys (12 atoms, 7 bands, 291 irreducible k-points): 2 s on 4 vCPUs (AMD EPYC).", "Together these used 89 vCPU-minutes."]}}